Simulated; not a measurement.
{"formula": "InGaHfF6", "space_group": "C2", "property": "orbital make-up of the electronic states", "method": {"name": "r²SCAN, with Löwdin's projections of the states", "program": "our DFT code", "known_error": "In our tests on 61 crystals, our DFT code and VASP agreed within 0.05 eV on a centre and 1 point on a share nine times in ten, but another choice of orbitals often changes a share by 10 to 60% of itself, and typically moves a centre by 0.1 eV, or by 0.3 for an early metal's d and 0.7 for a metal's p."}, "notes": ["Our DFT code projects the states on free atoms' orbitals, made orthogonal by Löwdin's method, and our own script averages over energy, so counts and shares are approximate.", "A shell's centre is the mean energy of the middle 80% of its filled states, over all its element's atoms, and its marks are the means around their 10% and 90% points. Its count includes its share of the bonds, so a formally empty shell has one too.", "What a shell has below the lowest energy that is counted, as in the 2s bands of N, O and F, is left out, so its count can be short.", "Energies are from the valence-band top, and states are counted down to −12 eV, or −17 for In 5s and Ga 4s. A shell may have gaps between its marks, so its centre is a mean and needn't be a level. Weight in a distant band can pull a mark far out, and the centre too.", "The shares of the highest filled and the lowest empty state are means over any states that are degenerate with them. Those within 0.3 eV can differ, since a flatter band nearby can outweigh that state.", "The rest of the states lies in shells that aren't named, such as most elements' outer s, or in no orbital, as between the atoms. Most metals' empty p shells aren't projected on, so their neighbours' counts and shares take in part of that weight.", "These states are calculated without spin–orbit coupling, which would split Hf 5d and In 5p.", "The remaining notes are on the crystal's structure and ground state.", "The gap of a halide in r²SCAN is typically 25 to 35% too narrow, by our tests."], "caution": "The crystal's structure or ground state is in some doubt; see the notes after the results.", "values": {"filled_shells": {"In 5s": {"electrons_per_atom": 1.9, "centre_eV": -1.07, "lower_mark_eV": -4.9, "upper_mark_eV": -0.3}, "In 5p": {"electrons_per_atom": 0.4, "centre_eV": -4.07, "lower_mark_eV": -5.5, "upper_mark_eV": -0.9}, "Ga 4s": {"electrons_per_atom": 1.8, "centre_eV": -1.7, "lower_mark_eV": -6.1, "upper_mark_eV": -0.3}, "Ga 4p": {"electrons_per_atom": 0.5, "centre_eV": -3.63, "lower_mark_eV": -5.6, "upper_mark_eV": -0.5}, "Hf 5d": {"electrons_per_atom": 1.5, "centre_eV": -5.11, "lower_mark_eV": -5.9, "upper_mark_eV": -3.9}, "F 2p": {"electrons_per_atom": 5.6, "centre_eV": -4.15, "lower_mark_eV": -5.5, "upper_mark_eV": -3.2}}, "shares_within_0.3_eV_of_the_valence_band_top_percent": {"In 5s": 44, "Ga 4s": 31, "F 2p": 19, "Ga 4p": 2, "Hf 5d": 1, "In 5p": 1, "the rest": 1}, "shares_within_0.3_eV_of_the_conduction_band_bottom_percent": {"In 5p": 52, "Ga 4p": 34, "F 2p": 5, "Hf 5d": 2, "Ga 4s": 1, "the rest": 6}, "shares_of_the_highest_filled_state_percent": {"In 5s": 40, "Ga 4s": 36, "F 2p": 20, "Ga 4p": 2, "Hf 5d": 1, "In 5p": 1, "the rest": 1}, "shares_of_the_lowest_empty_state_percent": {"Ga 4p": 48, "In 5p": 39, "F 2p": 5, "Hf 5d": 3, "the rest": 6}}, "structure": {"cell": {"a": 6.009, "b": 11.808, "c": 5.027, "beta": 87.19}, "sites": [["In", "2a", 0, 0, 0], ["Ga", "2b", 0, 0.348, 0.5], ["Hf", "2b", 0, 0.6941, 0.5], ["F", "4c", 0.1229, 0.5785, 0.2514], ["F", "4c", 0.1261, 0.8201, 0.2625], ["F", "4c", 0.2034, 0.2063, 0.3262]], "relaxed_in": "r²SCAN", "starting_structure": "a calculated one from the Alexandria database"}, "ground_state": {"method": "r²SCAN", "program": "our DFT code", "energy_above_hull_meV_per_atom": 167, "magnetic_order": "none"}, "notes_on_the_results": {"notes": ["The remaining notes are on the crystal's structure and ground state.", "The crystal's relaxation moved far from the starting structure."]}, "run_times": {"this_property": ["Our DFT code, r²SCAN single point with density of states (9 atoms, 5×5×5 k-mesh, 11×11×11 k-mesh for the density of states): 33 s on 16 vCPUs (AMD EPYC)."]}}